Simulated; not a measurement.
{"material": "NiAl(110) on LiYF₄(101) (scheelite structure)", "family": "metal films on oxides and halides", "design": {"metal": "NiAl(110)", "substrate": "LiYF4(101)"}, "interface": "NiAl(110) on LiYF₄(101) (scheelite structure)", "metal_structure": "caesium chloride", "model": "A clean film on a clean face, at 0 K. It is strained to a common cell with at least six of its atoms to a layer, and never to a smaller one or a multiple of that, even where the two lattices match, so it usually meets the face at many different sites. The work of adhesion is the work to part them, or twice the metal's surface energy if that is less. The contact angle follows from it by the Young–Dupré equation.", "method": "r²SCAN+rVV10 with PAW at 450 eV, in the DFT code. The learned potential PET-MAD searched for the face's reconstruction and the film's placing, and DFT relaxed the lowest that it found, with the ceramic's lower half held and the film's outer layers rigid. There is no dipole correction. Each material's crystal and surface energy, and an insulator's band edges, were calculated once beforehand, and aren't among this design's timed runs.", "check_against_measurements": {"summary": "The work of adhesion was compared with published wetting, mostly read at second hand (Harding 1970, Ogino 1973, Li 1992, Gladkikh 2015, and others). Nearly all is of liquid drops, whose works were divided by 0.78, the median ratio of the liquids' measured tensions to the calculated surface energies. On 46 pairs, changes were 0.73 J/m² off, against 0.84 for predicting none, but changes of substrate alone were no better than predicting none, and Fe, Co and Ni on silica came out about 1 J/m² too low. So the least change is supported only for a change of metal. A single contact angle, fitted to all pairs, does better, at 0.60. Pairs that reacted in the laboratory were left out, though some are allowed here, such as Ti on MgO. The angle was not scored, and the height and the barrier are unchecked. Three pairs that were found later, on Y₂O₃ and BaTiO₃, were missed by 0.4 to 0.6 J/m², and leave those figures nearly as they are. Only 16 of the listed crystals were compared, so the rest are unchecked, as are films of Sb, Bi and compounds.", "properties": {"work of adhesion": {"bar": "missed, with an error in a change of 0.73 J/m² where at most 0.45 was allowed, and 73% of signs right where 80% were needed", "least_change_taken_as_resolved": "0.8 J/m²"}}, "failed": {"a work of adhesion's change between two substrates": "an error in a change of 0.68 J/m², against a bar of 0.45 and 0.60 for predicting no change"}}, "warnings": ["The film is perfectly ordered, and none of its elements is let gather at a face. Its contact angle is only formal."], "work_of_adhesion_J_per_m2": 0.56, "work_to_part_J_per_m2": 0.56, "work_to_part_before_sides_relax_J_per_m2": 0.88, "work_to_part_by_PET_MAD_J_per_m2": 0.36, "given_back_as_sides_relax_J_per_m2": {"film": 0.07, "ceramic": 0.25}, "contact_angle_degrees": 136, "metal_surface_energy_J_per_m2": 2.0, "ceramic_surface_energy_mean_of_both_faces_J_per_m2": 0.81, "first_layer_above_highest_ceramic_atom_angstrom": 2.06, "first_layer_to_nearest_ceramic_atom": {"Al–F": {"least_angstrom": 1.84, "mean_angstrom": 2.73, "film_atoms": 8, "film_atoms_near_the_least": 3, "near_means_within_angstrom": 0.35}, "Al–Li": {"least_angstrom": 2.8, "mean_angstrom": 3.2, "film_atoms": 8, "film_atoms_near_the_least": 4, "near_means_within_angstrom": 0.35}, "Al–Y": {"least_angstrom": 3.65, "mean_angstrom": 4.02, "film_atoms": 8, "film_atoms_near_the_least": 4, "near_means_within_angstrom": 0.35}, "Ni–F": {"least_angstrom": 3.02, "mean_angstrom": 3.22, "film_atoms": 8, "film_atoms_near_the_least": 6, "near_means_within_angstrom": 0.35}, "Ni–Li": {"least_angstrom": 2.69, "mean_angstrom": 3.51, "film_atoms": 8, "film_atoms_near_the_least": 2, "near_means_within_angstrom": 0.35}, "Ni–Y": {"least_angstrom": 3.66, "mean_angstrom": 4.41, "film_atoms": 8, "film_atoms_near_the_least": 2, "near_means_within_angstrom": 0.35}}, "in_the_top_angstrom_of_a_cell_of_the_bare_face": "2 F and 1 Li", "area_angstrom2": 91.4, "film_principal_strains": [0.0378, -0.047], "angle_as_laid_between_film_shortest_in_plane_bond_and_face_shortest_repeat_degrees": 37.6, "k_mesh": [3, 3, 1], "electron_barrier_with_HSE06_edges_eV": 3.87, "ceramic_HSE06_gap_on_its_mesh_eV": 10.41, "barrier_range_over_the_middle_atoms_eV": 0.55, "barrier_definition": "The bulk's HSE06 conduction edge, lined up on the electrostatic potential at the slab's middle atoms, less the slab's r²SCAN+rVV10 Fermi level. The range is the span of those atoms' line-ups. That span is between single sites of a thin, relaxed slab, and isn't the mean's error. In 173 test designs the innermost atoms alone moved the mean by at most about 0.25 eV.", "bulk_HSE06_and_r2SCAN_edges_seconds_on_16_CPUs": 134, "crystals": ["LiYF₄ is indexed in I41/a, with a = 5.135 Å, c = 10.692 Å, as DFT relaxed it. It started from the Crystallography Open Database's entry 2001129, which PET-MAD relaxed first.", "NiAl is indexed in Pm-3m, with a = 2.857 Å, as DFT relaxed it. It started from the Crystallography Open Database's entry 9008802, which PET-MAD relaxed first."], "structure_relaxed_by_PET_MAD": {"cell_angstrom": [[2.383, -9.424, 0.0], [8.502, 4.712, 0.0], [0.0, 0.0, 27.939]], "elements": ["F", "F", "F", "Li", "Li", "Li", "F", "F", "F", "F", "F", "F", "F", "F", "F", "Y", "Y", "Y", "Y", "Y", "Y", "F", "F", "F", "F", "F", "F", "F", "F", "F", "Li", "Li", "Li", "F", "F", "F", "F", "F", "F", "Li", "Li", "Li", "F", "F", "F", "F", "F", "F", "F", "F", "F", "Y", "Y", "Y", "Y", "Y", "Y", "F", "F", "F", "F", "F", "F", "F", "F", "F", "Li", "Li", "Li", "F", "F", "F", "Al", "Al", "Al", "Al", "Al", "Al", "Al", "Al", "Ni", "Ni", "Ni", "Ni", "Ni", "Ni", "Ni", "Ni", "Al", "Al", "Al", "Al", "Al", "Al", "Al", "Al", "Ni", "Ni", "Ni", "Ni", "Ni", "Ni", "Ni", "Ni", "Al", "Al", "Al", "Al", "Al", "Al", "Al", "Al", "Ni", "Ni", "Ni", "Ni", "Ni", "Ni", "Ni", "Ni", "Al", "Al", "Al", "Al", "Al", "Al", "Al", "Al", "Ni", "Ni", "Ni", "Ni", "Ni", "Ni", "Ni", "Ni"], "positions_angstrom": [[5.52, -1.295, 5.5], [7.56, 3.417, 5.5], [3.481, -6.007, 5.5], [0.562, -0.539, 6.134], [4.984, -5.251, 6.134], [7.024, -0.539, 6.134], [1.523, -4.391, 6.428], [3.562, 0.321, 6.428], [7.985, -4.391, 6.428], [1.841, -1.735, 6.702], [6.264, -6.447, 6.702], [8.303, -1.735, 6.702], [7.397, 1.091, 6.956], [3.317, -8.333, 6.956], [5.357, -3.621, 6.956], [4.087, -1.708, 7.017], [6.127, 3.004, 7.017], [2.048, -6.42, 7.017], [0.843, -3.192, 8.127], [2.883, 1.52, 8.127], [7.305, -3.192, 8.127], [8.046, 3.411, 8.118], [3.966, -6.012, 8.118], [6.006, -1.301, 8.118], [3.114, -3.22, 8.408], [5.154, 1.492, 8.408], [9.576, -3.22, 8.408], [3.419, -0.545, 8.845], [7.841, -5.257, 8.845], [1.379, -5.257, 8.845], [4.08, -4.564, 9.305], [6.119, 0.148, 9.305], [10.542, -4.564, 9.305], [7.74, 1.01, 9.685], [3.661, -8.414, 9.685], [5.701, -3.702, 9.685], [1.295, -2.108, 10.125], [5.702, -6.899, 10.114], [7.701, -2.135, 10.144], [2.968, -1.354, 10.468], [7.312, -6.006, 10.447], [9.338, -1.292, 10.474], [5.52, -0.631, 10.898], [7.691, 4.166, 10.982], [3.633, -5.297, 11.064], [3.773, -2.703, 11.522], [5.961, 2.106, 11.297], [10.302, -2.583, 11.473], [9.581, 0.218, 11.638], [3.022, 0.102, 11.754], [7.468, -4.554, 11.615], [8.24, 2.071, 11.641], [4.088, -7.417, 11.631], [6.066, -2.733, 11.648], [2.845, -4.246, 12.938], [4.997, 0.661, 12.639], [9.342, -4.143, 12.789], [1.565, -2.368, 13.094], [6.05, -6.936, 12.731], [7.93, -2.4, 12.883], [7.211, 0.591, 12.975], [3.104, -8.886, 13.039], [5.098, -4.074, 13.202], [5.509, -1.344, 13.36], [7.442, 3.238, 13.382], [3.539, -6.255, 13.472], [1.884, -0.628, 13.862], [5.915, -5.559, 13.956], [7.693, -0.932, 13.863], [1.072, -5.374, 14.25], [3.606, 0.504, 14.389], [7.697, -4.778, 14.246], [6.584, 0.01, 16.404], [7.792, -4.696, 16.078], [9.434, -1.166, 16.029], [10.846, 2.324, 16.362], [10.464, -5.911, 16.284], [12.061, -2.365, 16.283], [5.127, -3.548, 16.326], [6.203, -8.275, 16.133], [4.503, -1.231, 16.578], [5.689, -5.923, 16.561], [7.272, -2.314, 16.525], [8.69, 1.18, 16.579], [8.314, -7.087, 16.541], [9.917, -3.528, 16.486], [11.531, 0.012, 16.545], [12.548, -4.747, 16.564], [5.862, -1.789, 18.432], [7.02, -6.502, 18.434], [8.578, -2.948, 18.402], [10.102, 0.579, 18.408], [9.722, -7.662, 18.432], [11.248, -4.132, 18.431], [12.828, -0.606, 18.441], [13.983, -5.328, 18.408], [7.588, -8.859, 18.434], [6.469, -4.141, 18.419], [7.994, -0.596, 18.437], [11.849, -6.495, 18.458], [9.126, -5.306, 18.407], [10.691, -1.765, 18.406], [12.233, 1.749, 18.465], [13.396, -2.98, 18.423], [6.602, -0.016, 20.418], [7.794, -4.728, 20.418], [9.323, -1.194, 20.418], [10.853, 2.34, 20.418], [10.515, -5.906, 20.418], [12.045, -2.372, 20.418], [5.072, -3.55, 20.418], [6.264, -8.262, 20.418], [4.477, -1.194, 20.418], [5.668, -5.906, 20.418], [7.198, -2.372, 20.418], [8.728, 1.162, 20.418], [8.389, -7.084, 20.418], [9.919, -3.55, 20.418], [11.449, -0.016, 20.418], [12.64, -4.728, 20.418], [5.837, -1.783, 22.439], [7.029, -6.495, 22.439], [8.558, -2.961, 22.439], [10.088, 0.573, 22.439], [9.75, -7.673, 22.439], [11.28, -4.139, 22.439], [12.81, -0.605, 22.439], [14.001, -5.317, 22.439], [7.624, -8.851, 22.439], [6.433, -4.139, 22.439], [7.963, -0.605, 22.439], [11.875, -6.495, 22.439], [9.154, -5.317, 22.439], [10.684, -1.783, 22.439], [12.214, 1.751, 22.439], [13.405, -2.961, 22.439]]}, "structure_relaxed_by_DFT": {"cell_angstrom": [[2.383, -9.424, 0.0], [8.502, 4.712, 0.0], [0.0, 0.0, 27.939]], "elements": ["F", "F", "F", "Li", "Li", "Li", "F", "F", "F", "F", "F", "F", "F", "F", "F", "Y", "Y", "Y", "Y", "Y", "Y", "F", "F", "F", "F", "F", "F", "F", "F", "F", "Li", "Li", "Li", "F", "F", "F", "F", "F", "F", "Li", "Li", "Li", "F", "F", "F", "F", "F", "F", "F", "F", "F", "Y", "Y", "Y", "Y", "Y", "Y", "F", "F", "F", "F", "F", "F", "F", "F", "F", "Li", "Li", "Li", "F", "F", "F", "Al", "Al", "Al", "Al", "Al", "Al", "Al", "Al", "Ni", "Ni", "Ni", "Ni", "Ni", "Ni", "Ni", "Ni", "Al", "Al", "Al", "Al", "Al", "Al", "Al", "Al", "Ni", "Ni", "Ni", "Ni", "Ni", "Ni", "Ni", "Ni", "Al", "Al", "Al", "Al", "Al", "Al", "Al", "Al", "Ni", "Ni", "Ni", "Ni", "Ni", "Ni", "Ni", "Ni", "Al", "Al", "Al", "Al", "Al", "Al", "Al", "Al", "Ni", "Ni", "Ni", "Ni", "Ni", "Ni", "Ni", "Ni"], "positions_angstrom": [[5.52, -1.295, 5.5], [7.56, 3.417, 5.5], [3.481, -6.007, 5.5], [0.562, -0.539, 6.134], [4.984, -5.251, 6.134], [7.024, -0.539, 6.134], [1.523, -4.391, 6.428], [3.562, 0.321, 6.428], [7.985, -4.391, 6.428], [1.841, -1.735, 6.702], [6.264, -6.447, 6.702], [8.303, -1.735, 6.702], [7.397, 1.091, 6.956], [3.317, -8.333, 6.956], [5.357, -3.621, 6.956], [4.087, -1.708, 7.017], [6.127, 3.004, 7.017], [2.048, -6.42, 7.017], [0.843, -3.192, 8.127], [2.883, 1.52, 8.127], [7.305, -3.192, 8.127], [8.046, 3.411, 8.118], [3.966, -6.012, 8.118], [6.006, -1.301, 8.118], [3.114, -3.22, 8.408], [5.154, 1.492, 8.408], [9.576, -3.22, 8.408], [3.419, -0.545, 8.845], [7.841, -5.257, 8.845], [1.379, -5.257, 8.845], [4.08, -4.564, 9.305], [6.119, 0.148, 9.305], [10.542, -4.564, 9.305], [7.74, 1.01, 9.685], [3.661, -8.414, 9.685], [5.701, -3.702, 9.685], [1.292, -2.093, 10.091], [5.69, -6.871, 10.071], [7.697, -2.121, 10.106], [2.971, -1.346, 10.485], [7.301, -5.982, 10.473], [9.333, -1.282, 10.495], [5.508, -0.635, 10.868], [7.696, 4.188, 10.977], [3.608, -5.3, 11.023], [3.772, -2.701, 11.501], [5.959, 2.108, 11.253], [10.302, -2.574, 11.474], [9.586, 0.242, 11.61], [3.041, 0.131, 11.713], [7.504, -4.516, 11.598], [8.239, 2.1, 11.63], [4.093, -7.401, 11.622], [6.071, -2.719, 11.645], [2.835, -4.238, 12.93], [5.005, 0.682, 12.619], [9.355, -4.112, 12.832], [1.568, -2.337, 13.028], [6.07, -6.891, 12.649], [7.936, -2.358, 12.832], [7.219, 0.569, 12.889], [3.127, -8.906, 12.986], [5.1, -4.116, 13.112], [5.496, -1.334, 13.318], [7.406, 3.24, 13.338], [3.55, -6.246, 13.43], [1.911, -0.615, 13.86], [5.914, -5.566, 13.925], [7.71, -0.905, 13.851], [1.073, -5.395, 14.219], [3.588, 0.588, 14.344], [7.664, -4.76, 14.237], [6.589, 0.011, 16.395], [7.788, -4.707, 16.077], [9.447, -1.139, 16.036], [10.854, 2.341, 16.362], [10.461, -5.908, 16.3], [12.056, -2.362, 16.302], [5.141, -3.537, 16.341], [6.196, -8.29, 16.13], [4.515, -1.221, 16.592], [5.684, -5.92, 16.578], [7.286, -2.316, 16.534], [8.691, 1.187, 16.583], [8.314, -7.086, 16.55], [9.911, -3.526, 16.487], [11.55, 0.015, 16.554], [12.542, -4.733, 16.592], [5.878, -1.78, 18.421], [7.021, -6.502, 18.418], [8.586, -2.944, 18.387], [10.111, 0.586, 18.386], [9.721, -7.663, 18.42], [11.24, -4.122, 18.425], [12.832, -0.598, 18.434], [13.986, -5.32, 18.393], [7.592, -8.855, 18.444], [6.478, -4.138, 18.427], [8.004, -0.59, 18.432], [11.847, -6.488, 18.463], [9.123, -5.304, 18.414], [10.693, -1.758, 18.412], [12.245, 1.757, 18.468], [13.394, -2.972, 18.434], [6.605, -0.01, 20.407], [7.796, -4.722, 20.407], [9.326, -1.188, 20.407], [10.856, 2.346, 20.407], [10.517, -5.9, 20.407], [12.047, -2.366, 20.407], [5.075, -3.544, 20.407], [6.266, -8.256, 20.407], [4.479, -1.188, 20.407], [5.671, -5.9, 20.407], [7.2, -2.366, 20.407], [8.73, 1.168, 20.407], [8.392, -7.078, 20.407], [9.922, -3.544, 20.407], [11.452, -0.01, 20.407], [12.643, -4.722, 20.407], [5.84, -1.777, 22.427], [7.031, -6.489, 22.427], [8.561, -2.955, 22.427], [10.091, 0.579, 22.427], [9.752, -7.667, 22.427], [11.282, -4.133, 22.427], [12.812, -0.599, 22.427], [14.003, -5.311, 22.427], [7.627, -8.845, 22.427], [6.436, -4.133, 22.427], [7.965, -0.599, 22.427], [11.878, -6.489, 22.427], [9.157, -5.311, 22.427], [10.687, -1.777, 22.427], [12.216, 1.757, 22.427], [13.408, -2.955, 22.427]]}, "run_times": ["search of a film's placings with PET-MAD (136 atoms): 127 s on 16 vCPUs (Intel Xeon).", "r²SCAN+rVV10 relaxation of a slab, 5 runs (64 to 136 atoms): 65 to 478 s each on 16 vCPUs (AMD EPYC).", "r²SCAN+rVV10 levels of a slab (136 atoms): 73 s on 16 vCPUs (AMD EPYC)."]}